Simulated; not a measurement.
{"formula": "Rb2NiBr4Cl2", "space_group": "I4/mmm", "property": "plasma frequency and Fermi velocity", "method": {"name": "r²SCAN+U+rVV10 (U = 2.4 eV on Ni)", "program": "The DFT code and BoltzTraP2 26.3.1", "known_error": "In our tests on 28 metals, its plasma frequencies missed the measured ones by 13% in the median and were mostly too high, most of all in the magnets Fe and FeSn, at 1.7 and 2.6 times the measured."}, "notes": ["BoltzTraP2 interpolated the bands from 520 irreducible k-points. The sums over the Fermi surface are at 300 K, without spin–orbit coupling. The plasma frequency is Drude's, unscreened. All electrons are taken to have one mean free path λ, which isn't calculated. Correlations that make electrons heavier are left out.", "These figures depend on the U, and this method can leave a real Mott insulator metallic.", "These are the figures of the magnetic order that is given, and can change much with that order.", "The remaining notes are on the crystal's structure and ground state.", "r²SCAN+U+rVV10 can choose the wrong magnetic order, or give one to a crystal that really has none."], "caution": "The crystal's structure or ground state is in some doubt; see the notes after the results.", "values": {"plasma_frequency_eV": 1.93, "rms_fermi_velocity_1e5_m_per_s": 3.64, "resistivity_times_mean_free_path_1e-16_ohm_m2": 52.0, "lowest_plasma_frequency_eV": 0.58, "highest_plasma_frequency_eV": 2.33, "resistivity_times_mean_free_path_along_best_axis_1e-16_ohm_m2": 36.2, "resistivity_times_mean_free_path_along_worst_axis_1e-16_ohm_m2": 397, "spin_polarisation_of_current_percent": 63}, "structure": {"cell": {"a": 6.876, "c": 10.527}, "sites": [["Rb", "4d", 0, 0.5, 0.25], ["Ni", "2a", 0, 0, 0], ["Br", "8h", 0.252, 0.252, 0], ["Cl", "4e", 0, 0, 0.2158]], "relaxed_in": "r²SCAN+U+rVV10 (U = 2.4 eV on Ni)", "starting_structure": "a calculated one from the Alexandria database"}, "ground_state": {"method": "r²SCAN+U+rVV10", "program": "dft", "energy_above_hull_meV_per_atom": 132, "magnetic_order": "ferromagnetic"}, "notes_on_the_results": {"notes": ["The plasma frequency is 2.33 eV in the ab plane and 0.58 along c, with a root mean square of 1.93.", "The resistivity times λ is 36.2 × 10⁻¹⁶ Ω m² in the ab plane and 397 along c, with a harmonic mean of 52.0.", "The mean plasma frequency is 1.74 eV for the majority spin and 0.83 eV for the minority spin, which add in squares. In these sums the two spins have 0.22 and 0.08 states per eV and atom, with root-mean-square velocities of 3.84 and 3.04 × 10⁵ m/s. With one relaxation time, the current's spin polarisation is 63%, in favour of the majority spin.", "The remaining notes are on the crystal's structure and ground state.", "The crystal comes out as a metal with its U, which suits insulators: a U favours moments, and an order of charges or orbitals that would open a gap can be missed."]}, "run_times": {"this_property": ["r²SCAN+U+rVV10 single point with band energies, 7 runs (9 atoms, 400 k-points, spin-polarised): from 28 s (bands at 40 k-points) to 53 s (bands at 520 k-points) on 16 vCPUs (Intel Xeon), summing to 4.7 min.", "BoltzTraP2, band interpolation and Boltzmann transport, 4 runs (9 atoms, 12 bands): from 3 s (40 irreducible k-points) to 9 s (520 irreducible k-points) on 4 vCPUs (AMD EPYC), summing to 22 s.", "Together these used 76 vCPU-minutes."]}}